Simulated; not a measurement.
{"formula": "Na2Ce2USe6", "space_group": "C2/m", "property": "magnetic ground state among collinear orders", "method": {"name": "r²SCAN+rVV10", "program": "dft", "known_error": "On compounds of Ce, Yb and the actinides in our tests, it told rightly whether a magnet has a net moment or is an antiferromagnet in 29 of 41, and gave moments to 30 of 43 that have no magnetic order. Its competing phases and elements may have used any of our builds. Put on one zero, their energies agreed within 0.13 meV per atom in nine of ten, but about one magnetic run in fifty ended in another state."}, "notes": ["The moments are spins alone, and a site's is that within a sphere whose radius is about 0.4 of its atom's shortest bond.", "A label such as Se1 counts that element's sites, in the structure's order.", "The values with spin–orbit coupling rest on a further run, with no atom moved and the spins started along c. All the others leave it out. A small change in Ce's spin doesn't show that the coupling matters little.", "r²SCAN leaves the 4f electron of trivalent Ce at the Fermi level, which can make an insulator a metal. A partly filled 4f shell has several states in r²SCAN, and a calculation can end in one that is up to 0.1 eV per atom above the lowest.", "A partly filled 5f shell has several states in r²SCAN, and a calculation can end in one that is up to 0.1 eV per atom above the lowest, with another gap and another ranking of the magnetic orders.", "The moments on uranium are the spins alone, without the orbital moment, which opposes the spin and is usually as large or larger. The real moments on uranium, and their order, may be quite different, or they may vanish.", "r²SCAN puts the filled 5f levels of uranium too high and the empty ones too low, so the real gap may be much wider than r²SCAN's.", "The moment on Ce is the spin alone, without the orbital moment, which opposes the spin and is usually larger."], "caution": "Some of these results are doubtful; see the notes after them.", "structure": {"cell": {"a": 7.438, "b": 12.79, "c": 7.185, "beta": 110.12}, "sites": [["Na", "4g", 0, 0.17, 0], ["Ce", "4h", 0, 0.3345, 0.5], ["U", "2c", 0, 0, 0.5], ["Se", "4i", 0.2379, 0, 0.2658], ["Se", "8j", 0.2376, 0.1626, 0.7344]], "relaxed_in": "r²SCAN+rVV10", "starting_structure": "a calculated one from the Alexandria database"}, "values": {"magnetic_order": "ferrimagnetic", "kind_of_order_is_decided_in_this_method": false, "net_moment_μB_per_formula_unit": 2.0, "magnetisation_T": 0.073, "site_moments_μB": {"Ce": [1.0, -1.0], "U": 2.0, "Se1": -0.03}, "with_spin_orbit": {"sizes_of_spin_moments_μB": {"Ce": 1.0, "U": 1.86}, "net_spin_moment_μB_per_formula_unit": 1.9}, "without_it_on_the_same_k_points": {"sizes_of_spin_moments_μB": {"Ce": 1.01, "U": 2.0}, "net_spin_moment_μB_per_formula_unit": 2.0}, "list_of_orders_from_another_structure_or_filling": [{"order": "spins opposed in none of the U–U pairs at 7.20 Å, half at 7.37 Å, all of the Ce–Ce pairs at 4.24 Å and none of the Ce–U pairs at 4.25 Å", "energy_meV_per_magnetic_atom": -5.4}, {"order": "spins opposed in all of the U–U pairs at 7.20 Å, half at 7.37 Å, all of the Ce–Ce pairs at 4.24 Å and none of the Ce–U pairs at 4.25 Å", "energy_meV_per_magnetic_atom": -5.3}, {"order": "spins opposed in none of the U–U pairs at 7.20 Å, half at 7.37 Å, all of the Ce–Ce pairs at 4.24 Å and all of the Ce–U pairs at 4.25 Å", "energy_meV_per_magnetic_atom": -3.9}, {"order": "parallel spins", "energy_meV_per_magnetic_atom": 0}, {"order": "Ce opposed to U (spins opposed in none of the U–U pairs at 7.20 Å, none at 7.37 Å, none of the Ce–Ce pairs at 4.24 Å and all of the Ce–U pairs at 4.25 Å)", "energy_meV_per_magnetic_atom": 3.1}, {"order": "the ground state's order (spins opposed in none of the U–U pairs at 7.20 Å, none at 7.37 Å, all of the Ce–Ce pairs at 4.24 Å and half of the Ce–U pairs at 4.25 Å)", "energy_meV_per_magnetic_atom": 47}]}, "ground_state": {"method": "r²SCAN+rVV10", "program": "dft", "energy_above_hull_meV_per_atom": 48}, "notes_on_the_results": {"notes": ["By their coarse meshes of k-points, the list's energies can be several meV off.", "The runs in the list of orders had another structure, spin state or filling of the orbitals than the ground state, so their energies don't measure the coupling of its spins.", "The magnetic order is undecided, since the lowest states are too close to rank with confidence. One of them has a net moment of 4.0 μB per formula unit, and the values are for another. Ce spins are opposed in all of the Ce–Ce pairs at 4.23 Å and in all at 4.30 Å.", "This is the lowest state found from 14 collinear starts. The list's distances and energies, per Ce or U atom, are from rougher runs with fewer k-points, on the structure to which parallel spins first relaxed. With the full k-points, this state lies 1.0 meV per Ce or U atom below parallel spins. The order that is lowest in the list ends 1.8 meV per Ce or U atom above this one. The list leaves out further states, from −3.7 up.", "Parallel spins gain 26 meV per Ce or U atom by a distortion that changes the crystal's symmetry, to which an opposed order led, and the comparison allows for that. Much of that gain may come from another filling of the f orbitals, and not from the atoms' moves.", "A distortion to a lower symmetry strains the crystal by up to 0.2%, which is averaged out in the structure that is given."]}}